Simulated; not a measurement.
{"film": "amorphous In–Ga–Zn oxide (In:Ga:Zn = 5:1:6)", "defect": "one added Cl", "series": "Added Cl atoms in amorphous In–Ga–Zn oxide (In:Ga:Zn = 5:1:6), from site to site", "method": "Plane-wave PAW DFT in our DFT code, at the one k-point (¼, ¼, ¼) and at the film's own fixed lattice. r²SCAN found the structures, with the middle of a smooth cutoff at 330 eV in the searches and then at 540 eV. HSE06, DD-PBE0 and HISS are single points at those structures, at 510 eV. DD-PBE0 has 1/ε∞ = 0.256 of exact exchange, by the film's calculated ε∞, and HISS is a double range-separated hybrid. An even number of electrons was relaxed without spin, and then tested for a lower magnetic state in r²SCAN, but not in the hybrids. \"HSE06, relaxed\" is no single point, but has each structure converged again in HSE06. At each charge DFT relaxed starting structures about the site. Where a first round of those gave a form of the wanted sort, with an even number of electrons, a learned potential proposed more. The lowest form of that sort was taken, which needn't be the lowest in the cell. Where hops were searched, it then settled, step by step, into any lower minimum that it reaches with its charge kept, either over less than 0.2 eV or, if that minimum is no hop away, by a way no higher than its lowest hop. The film wasn't annealed about it. Only the ion Cl⁻ was searched, between the film's atoms or in the place of an O that it pushes out. The first starts lay within about 3.5 Å of the chosen O, and were followed wherever they relaxed to. A formation energy has the Fermi level at the same method's conduction edge, counts Cl from ½Cl₂ at rest, and has Kumagai and Oba's correction for a charge's images. The edges are from a 2×2×2 mesh through Γ. Electrons that spread over more than a quarter of the atoms are the band's, and give no value. Atoms' charges and spins, lengths and harmonic wavenumbers are r²SCAN's, the last with all but the defect's own atoms held. A free energy adds the ideal gases, those atoms' modes and an O₂'s spin states, less the chosen O's three modes for each O of the film that those atoms include or replace, and no other change in the film's vibrations or edges. To see whether the glass itself had relaxed, each of r²SCAN's forms was undone and relaxed, which can miss a gain. A form one hop away wasn't, and may include one. It's the end of a hop that was recorded, and others may end lower. In, Ga and Zn count as bonded to O, F or N within 2.65, 2.35 and 2.5 Å, and to Cl within 0.35 more. Two anions are bonded within 2.1 Å, or 2.3 with Cl. A metal's count of O leaves out an added O₂. Its bond to O is broken or made if it passes that length by 0.15 Å on both sides. Coordinates are in Å from the middle of the defect's anions, or from the O that has most of a lone hole, as are a form's distances to the chosen site and to other forms. The film's change leaves out any atom that is added or taken out, with its bonds.", "film's_making": "The film is modelled by 7 cubic, periodic and stoichiometric cells of 162 atoms, with no surface and no hydrogen of their own. A learned potential cooled each from a melt, at 10 K/ps from 1,900 to 700 K, at no pressure. 1 more of this film's cells was dropped for beginning to crystallise. r²SCAN relaxed the cells to zero pressure, though a cube keeps a shear stress of about 1 GPa, and aged them: it put a vacancy (neutral, and +2) or a proton at each O, or a hydride beside each metal atom, relaxed, undid that and relaxed again, and kept any form that was over 0.04 eV lower with no O–O or metal–metal bond. A wider search can still find lower ones. A sputtered or ALD film isn't made so, and its structure may differ.", "known_errors": "At 30 sites of ten such defects in three compositions, r²SCAN's search was repeated with up to twice the starts and other random shakes. Of their 55 forms, 51 kept their energy within 0.05 eV. The other four differed by 0.3 to 0.5 eV (20 to 35% of r²SCAN's mean gap), two each way, so a search can miss a lower form. In cells four times as large, relaxed again in r²SCAN at the lower cutoff and with no new search, 55 formation energies moved by 0.13 eV, and 39 levels by 0.12 (root mean squares; both about 9% of that gap). Those of charged added O, of two holes and of two trapped electrons moved by up to 0.5. At the same structures, 16 r²SCAN levels differed in VASP by 0.04 eV, and 47 formation energies by 0.08 (root mean squares; 3 and 6% of that gap).", "lab_check": "No energy or level of this defect in an amorphous film was compared with a measurement, so those and their trends with composition are unchecked. In crystals, the enthalpies of making ZnCl₂, GaCl₃ and InCl₃ from their metals' oxides and Cl₂, with O₂ given off, were compared with measured ones, at 298 K and with r²SCAN's harmonic modes. HSE06's were 0.06 eV off for each Cl (a root mean square; 25% of these small enthalpies), within our bar of 0.2 eV, r²SCAN's 28%, DD-PBE0's 24% and HISS's 9%. HSE06's changes between metals were off by 12% of the measured changes, within our bar of 50%. None has dispersion, which would lower these open crystals, so errors may cancel there. HSE06's gap of amorphous InGaZnO₄ is 21% under measured ones, and DD-PBE0's and HISS's are 8 to 9% over.", "cell": {"atoms": "In30 Ga6 Zn36 O90", "side_Å": 12.76, "film's_density_g/cm³": 6.14}, "site": "cell 2, site 145, an O that was chosen at random, apart from its cell's others", "cell's_gap_eV": {"r²SCAN": 1.1, "HSE06": 2.17, "DD-PBE0": 2.92, "HISS": 3.07, "HSE06, relaxed": 2.24}, "calculated_static_permittivity_in_the_correction": 13.6, "charges": [{"charge": "−1", "starting_structures": "45", "it_is": "a chloride ion", "its_anions": [{"atom": "Cl", "its_metals_(and_how_many_O_each_has)": "Zn at 2.42 Å (4 O), Ga at 2.63 Å (4 O), Zn at 2.79 Å (4 O), In at 2.84 Å (5 O)", "Bader_charge_e": -0.7}], "from_the_chosen_site_Å": 5.31, "film's_change": {"furthest_move": "O by 1.06 Å", "move_over_0.5_Å": "3 O and 2 Zn", "bonds_broken": "3 Zn–O", "bonds_made": "3 Zn–O"}, "atoms_within_3.5_Å_xyz": "Cl 0.00 0.00 0.00; Zn 0.58 2.34 -0.01; Ga 0.65 -2.21 -1.27; Zn 2.57 0.44 -1.01; In -2.27 -1.05 1.35; O -2.34 1.12 1.50; O 2.84 0.17 1.00; O 1.02 -2.82 0.44; Ga -2.64 1.55 -0.28; O -3.04 -0.25 -0.65; O -1.33 2.69 -0.87; O 2.24 -1.34 -1.75; O -0.58 -1.72 -2.57; O 1.89 2.19 -1.48; O -0.90 -1.21 2.90; O -2.02 -2.74 0.11; O 0.98 2.56 2.03", "its_own_atoms'_wavenumbers_cm⁻¹": [218, 211, 126], "formation_energy_eV": {"r²SCAN": -1.09, "HSE06": -0.86, "DD-PBE0": -1.2, "HISS": -1.33, "HSE06, relaxed": -0.89}, "of_which_the_images'_correction_in_r²SCAN_eV": 0.09, "to_add_for_a_free_energy_eV": {"against": "1 bar of Cl₂", "100 °C": 0.33}}], "notes": ["At charge −1, this is the form into which it settled while its hops were searched, 0.03 eV under the first search's lowest in r²SCAN."], "note_on_the_runs": "A run of rough relaxations has up to four, with the time of all and the steps of the longest.", "run_times": ["rough r²SCAN relaxations of a search, in our DFT code, 14 runs (162 to 163 atoms): 100 to 1,739 s each on 4 vCPUs (AMD EPYC, Intel Xeon).", "relaxations with a learned potential, and not DFT (163 atoms): 6 s on one shared H100.", "r²SCAN relaxation and single point, in our DFT code, 3 runs (162 to 163 atoms): 164 to 380 s each on 8 vCPUs (AMD EPYC, Intel Xeon).", "single points in HSE06, DD-PBE0, HISS, with the search for lower states, in our DFT code, 2 runs (163 atoms): 40 to 45 s each on one H100.", "HSE06 relaxation and single point, in our DFT code, 2 runs (163 atoms): 25 to 33 s each on one H100.", "r²SCAN force constants by finite differences, in our DFT code, 3 runs (162 to 163 atoms): 167 to 291 s each on 8 vCPUs (AMD EPYC).", "the molecule Cl₂ in each method, with its modes, in our DFT code (2 atoms): 152 s on 8 vCPUs (AMD EPYC).", "rough r²SCAN relaxations of a search, in our DFT code (162 atoms): 50 s on 8 vCPUs (AMD EPYC).", "single points in HSE06, DD-PBE0, HISS, with the search for lower states, in our DFT code (162 atoms): 48 s on one H200.", "HSE06 relaxation and single point, in our DFT code (162 atoms): 25 s on one H200.", "single points in r²SCAN, HSE06, DD-PBE0, HISS, with the search for lower states, in our DFT code (162 atoms): 124 s on one H200.", "single points in HSE06, with the search for lower states, in our DFT code (162 atoms): 35 s on one H200."]}